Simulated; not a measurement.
{"formula": "La3N2", "space_group": "P-3m1", "property": "optical response and colour of a metal", "method": {"name": "r²SCAN+rVV10", "program": "dft", "known_error": "In our tests on 21 metals, its reflectance near 633 nm missed the measured one by 4 percentage points in the median, but by 19 to 28 in copper, TiN and AuAl₂, and in an earlier test by 38 in VN."}, "notes": ["The spectrum is that of independent particles, without local fields or spin–orbit coupling. The free electrons' damping isn't calculated, but taken as 0.1 eV. The transitions between bands are smeared by 0.1 eV, and their lifetimes, which would smooth peaks and dips, are left out.", "A reflectance is a flat surface's at normal incidence, and the colour is that of its mirror reflection in daylight. They and ε are means over polarisations. The film is free-standing and has that mean ε, and the sunlight is AM1.5G. The sphere is far smaller than the wavelength, and a value for a range is a mean over photon energy. The dip is the lowest clear local minimum from 390 to 750 nm, and its place is only rough.", "These are the figures of the magnetic order that is given, and can change much with that order. The plasma energy and colour can be far off if the moments are false. Local fields would change ε most for light polarised perpendicular to its layers. r²SCAN+rVV10 misplaces the f levels of La, so the transitions from or to them are unreliable.", "The lowest plasmon is taken as the first energy at which ε₁ rises through zero with an ε₂ under 2, or under 5 if that zero is sharp. The strongest peak of energy loss can lie far higher. Over 8 eV ε₁ often grazes zero, so the plasmon can be many eV wide, and another zero could have counted. Its energy hasn't been tested against measurement."], "caution": "The crystal's structure or ground state is in some doubt; see the notes after the results.", "structure": {"cell": {"a": 3.715, "c": 9.617}, "sites": [["La", "1a", 0, 0, 0], ["La", "2d", "1/3", "2/3", 0.3018], ["N", "2d", "1/3", "2/3", 0.8284]], "relaxed_in": "r²SCAN+rVV10", "starting_structure": "a calculated one from the Open Quantum Materials Database"}, "values": {"unscreened_plasma_energy_of_free_electrons_eV": 3.06, "least_unscreened_plasma_energy_over_polarisations_eV": 2.53, "polarisation_of_plasmon_and_onset": "across c", "lowest_plasmon_eV": 11.67, "interband_onset_eV": null, "reflectance_percent": {"450 nm": 22, "550 nm": 21, "633 nm": 38, "650 nm": 40}, "permittivity_at_633_nm": {"ε1": 0.1, "ε2": 5.5}, "dip_in_reflectance": {"wavelength_nm": 540, "reflectance_percent": 20}, "interband_ε2": {"0.5 eV": 31, "0.75 eV": 24, "1 eV": 20, "1.25 eV": 12, "1.5 eV": 8.7, "2 eV": 5.2, "3 eV": 4.3, "5 eV": 5.9}, "colour_CIELAB": {"L*": 57, "a*": 15, "b*": 3, "C*": 15}, "sunlight_absorbed_by_an_opaque_piece_percent": 56, "daylight_through_a_10_nm_film_percent": 63, "width_of_hyperbolic_range_eV": 0.0, "absorption_of_a_small_sphere_in_water_um2_per_um3": {"400 to 700 nm": 21, "700 to 1350 nm": 13}, "mean_interband_ε2_from_800_to_2500_nm": 18}, "ground_state": {"method": "r²SCAN+rVV10", "program": "dft", "energy_above_hull_meV_per_atom": 3, "magnetic_order": "ferromagnetic", "kind_of_order_is_decided_in_this_method": false}, "notes_on_the_results": {"notes": ["The free electrons' plasma energy is 3.06 eV (3.3 across c and 2.5 along c). The plasmon is given for light polarised across c, where the crystal conducts best. That polarisation's ε₁ first rises through zero at 2.11 eV, but with an ε₂ of 2.8 that is too damped to count as a plasmon. With such a loss a zero counts only if its width is under a fifth of its energy, and this one's width is 0.51 eV. The lowest zero that is sharp, or has little loss, is the plasmon at 11.67 eV.", "Up to 8 eV, the mean ε₂ of the transitions between bands has a local peak of 8.2 at 4.2 eV. For light polarised across c, the ε₂ of the transitions between bands is already over 1 at 0.3 eV, the lowest energy that is looked at, so no onset is given. A clear window, in which it stays under 1 just above the plasmon, is looked for only where the plasmon lies under 5 eV.", "At 633 nm, by axis, ε is −1.8 + 3.8i across c and 3.8 + 8.8i along c. Depending on the polarisation, it reflects 40% across c and 34% along c, a contrast of 6 points.", "Between 0.5 and 5 eV, a small sphere of it in water absorbs with its most prominent peak at 1.96 eV, where its cross-section for each volume is 35 μm² per μm³ and ε is −1.7 + 3.8i for the polarisation that absorbs most. By 5 eV that cross-section has risen further, to 51. The sphere's plasmon needs ε₁ near −3.5 and a small ε₂.", "From 1.55 eV to 2.10 eV, ε₁ is negative for one polarisation and positive for another, and that is the widest of several such stretches. But to count as hyperbolic it has to be larger in size than ε₂ in both, and no such range is 0.05 eV wide. Within that stretch it comes nearest at 1.88 eV, where ε is −2.6 + 4.7i across c and 3.9 + 7.7i along c.", "The remaining notes are on the crystal's structure and ground state.", "The magnetic order is undecided, since a rougher run with opposed spins, which are slight within the atomic spheres, ended near or below parallel spins and wasn't followed up. DFT often gives a metal weak moments that the real one lacks, so this one's may not be real."]}, "run_times": {"this_property": ["r²SCAN+rVV10 single point with independent-particle optics (5 atoms, 845 k-points, 69 empty bands, k·p interpolation between the k-points, spin-polarised): 59 min on 4 vCPUs (AMD EPYC)."]}}